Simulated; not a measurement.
{"formula": "SrAu2Sn3", "space_group": "C2/m", "property": "Mössbauer parameters", "of": {"nucleus": "119Sn"}, "method": {"name": "r²SCAN", "program": "dft", "known_error": "In our tests its isomer shifts missed 27 measured ones by 0.12 mm/s on average, and its splittings were typically a quarter off, and too large for tin(II)."}, "notes": ["The parameters are for atoms at rest. Velocities are for the γ ray of 23.87 keV. The splitting has the sign of eQVzz, for the excited level's tabulated quadrupole moment Q of −132 mb (Stone, IAEA, INDC(NDS)-0833, 2021). A site's number counts its element's sites in the structure's order.", "The isomer shift is against CaSnO₃ or SnO₂, from the density at the nucleus by a straight line that is fitted to the measured shifts of 27 sites. How well it ranks similar crystals hasn't been tested.", "Spin–orbit coupling is left out, which can move the gradients at and beside Au and Sn. In our tests it moved some heavy elements' by next to nothing, and Bi's in Bi₂Se₃ by over half.", "The remaining notes are on the crystal's structure and ground state.", "r²SCAN puts grey tin, the reference for Sn, about 0.1 eV per atom too far below white tin, the metal (against the real difference in Mehl et al., arXiv:2010.07168). So a metal's formation energy can be about 0.1 eV too high for each Sn atom, as our fit to measured intermetallics also finds, with a wide scatter. That changes its energy above the hull only where elemental Sn is a competing phase."], "structure": {"cell": {"a": 17.175, "b": 4.494, "c": 8.596, "beta": 110.36}, "sites": [["Sr", "4i", 0.1275, 0, 0.1091], ["Au", "4i", 0.1953, 0, 0.6474], ["Au", "4i", 0.5006, 0, 0.1641], ["Sn", "4i", 0.0298, 0, 0.6753], ["Sn", "4i", 0.3325, 0, 0.178], ["Sn", "4i", 0.3385, 0, 0.5611]], "relaxed_in": "r²SCAN", "starting_structure": "a calculated one from the Alexandria database"}, "values": {"sites": {"Sn1": {"isomer_shift_mm_per_s": 2.22, "quadrupole_splitting_mm_per_s": 1.04, "Vzz_1e21_V_per_m2": -11.5, "asymmetry": 0.76, "Vzz_axis": "along c"}, "Sn2": {"isomer_shift_mm_per_s": 2.39, "quadrupole_splitting_mm_per_s": -0.55, "Vzz_1e21_V_per_m2": 6.57, "asymmetry": 0.23, "Vzz_axis": "at 67° to its shortest bond (to Au)"}, "Sn3": {"isomer_shift_mm_per_s": 2.29, "quadrupole_splitting_mm_per_s": -0.6, "Vzz_1e21_V_per_m2": 7.14, "asymmetry": 0.2, "Vzz_axis": "at 37° to its shortest bond (to Au)"}}, "mean_isomer_shift_mm_per_s": 2.3}, "ground_state": {"method": "r²SCAN", "program": "dft", "energy_above_hull_meV_per_atom": 66, "magnetic_order": "none"}, "notes_on_the_results": {"notes": ["By Löwdin's projections, Sn1's valence shell holds 1.51 s and 2.67 p electrons, of which the p orbital along the axis of Vzz holds 0.96 electrons, and the two across it 0.86 each on average; Sn2's valence shell holds 1.55 s and 2.72 p electrons, of which the p orbital along the axis of Vzz holds 0.84 electrons, and the two across it 0.94 each on average; Sn3's valence shell holds 1.59 s and 2.68 p electrons, of which the p orbital along the axis of Vzz holds 0.83 electrons, and the two across it 0.93 each on average. These counts move charge from anions to cations, so they compare only between sites with like neighbours, and to about 0.03 electron. In our tests an imbalance of under 0.2 electron followed the gradient poorly. In a few test crystals an s electron was worth about +3.6 mm/s of shift, and a p electron −0.4."]}, "run_times": {"this_property": ["r²SCAN single point with electric field gradients, 2 runs (12 atoms): 17 s (360 k-points) and 28 s (648 k-points) on 16 vCPUs (AMD EPYC).", "r²SCAN single point (12 atoms, 360 k-points): 25 s on 16 vCPUs (AMD EPYC).", "Together these used 19 vCPU-minutes."]}}